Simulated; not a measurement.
{"formula": "Ba3FeSbO7", "space_group": "I4mm", "property": "vacancy", "of": {"defect": "Ba vacancy", "site": ["Ba", "2a", 0, 0, 0.37], "charge": 0}, "method": {"name": "r²SCAN+U (U = 2.5 eV on Fe) supercell, relaxed in a fixed cell", "program": "dft", "known_error": ""}, "notes": ["It is in an antiferromagnetic supercell of 96 atoms that repeats every 11.4 Å.", "In the compound the chemical potential of Ba is at most its element's, and wherever it is lower, the vacancy costs less by as much.", "Only the neutral defect was calculated, though in a crystal with a gap a charged one may cost less.", "An element's sites are numbered in the order in which the structure lists them.", "The values leave out spin–orbit coupling.", "The remaining notes are on the crystal's structure and ground state.", "In our tests on oxides, the gap in r²SCAN with a U missed measured ones by 0.5 eV on average, and was about as often too wide as too narrow.", "r²SCAN+U can choose the wrong magnetic order, or give one to a crystal that really has none."], "values": {"formation_energy_with_its_atom_put_in_its_element_eV": 6.87, "element_as": "bcc Ba (space group Im-3m)", "change_of_net_moment_muB": 0.0}, "structure": {"cell": {"a": 4.035, "c": 22.275}, "sites": [["Ba", "2a", 0, 0, 0], ["Ba", "2a", 0, 0, 0.1688], ["Ba", "2a", 0, 0, 0.37], ["Fe", "2a", 0, 0, 0.574], ["Sb", "2a", 0, 0, 0.777], ["O", "2a", 0, 0, 0.486], ["O", "2a", 0, 0, 0.6914], ["O", "2a", 0, 0, 0.8661], ["O", "4b", 0, 0.5, 0.0839], ["O", "4b", 0, 0.5, 0.2811]], "relaxed_in": "r²SCAN+U (U = 2.5 eV on Fe)", "starting_structure": "a calculated one, made by putting other elements into a structure from the Materials Project or the Crystallography Open Database and relaxing it with the learned potential PET-OMat"}, "ground_state": {"method": "r²SCAN+U", "program": "dft", "energy_above_hull_meV_per_atom": 2, "magnetic_order": "antiferromagnetic"}, "notes_on_the_results": {"notes": ["Of the sites that DFT relaxed, the cheapest is Ba3.", "Relaxing moves the nearest atoms: 9 O by 0.08 to 0.35 Å outwards.", "The crystal's gap in r²SCAN+U is 1.63 eV, and the vacancy leaves 2.0 empty states in it, about 0.5 eV above the valence band.", "If Ba's charge in the crystal is +2, as was assumed, its vacancy leaves two holes. A U can hold them on single atoms, so relaxations were started with them on chosen atoms, and with none chosen. In the lowest, they go partly to 1 Fe at 4.5 Å and 1 Fe at 6.1 Å from the empty site. The moment within those atoms' spheres is 3.2 μB, against 3.8 in the crystal. Of the three starts, one ended in that state. The start on 2 Fe at 6.1 Å ended with them on no single atom with a U, 0.18 eV higher, and with a net moment of 2.0 μB in the cell against the lowest's 0.0. The start with none chosen ended with them partly on 1 Fe at 4.5 Å, 0.02 eV higher, and with a net moment of 2.0 μB in the cell against the lowest's 0.0. No start put a lone hole on a single anion. Other placements may be lower.", "A learned potential (PET-OMat) gave DFT its first guesses, and found no other low minimum by pushing the atoms around this vacancy. Two further starting structures for DFT, on one of the sites, had a new bond between two of the vacancy's anions. Those gave no clearly lower form. Also relaxed: Ba1, 0.57 eV higher (its largest move is Fe's 0.29 Å). A further site was relaxed only with that potential, which puts Ba2 higher, though it can misrank them."]}, "run_times": {"this_property": ["The learned potential PET-OMat, relaxations of a supercell with a vacancy (95 atoms, 3 defect positions): 62 s on 16 vCPUs (Intel Xeon).", "r²SCAN+U relaxation in a fixed cell, 14 runs (4 k-points, spin-polarised): from 58 s (95 atoms, 9 steps) to 5.0 min (95 atoms, 18 steps) on 16 vCPUs, summing to 45 min.", "r²SCAN+U single point, 2 runs (24 atoms, spin-polarised): 28 s (16 k-points) and 63 s (48 k-points) on 4 vCPUs (Intel Xeon).", "r²SCAN+U single point (95 atoms, 12 k-points, spin-polarised): 2.5 min on 16 vCPUs (Intel Xeon).", "Together these used 13 vCPU-hours.", "Its runs, timed or not, include those on the perfect crystal, but not any shared ones behind its element's energy."]}}